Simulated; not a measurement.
{"formula": "C7H7NO5", "space_group": "P2_1/c", "property": "band gap", "method": {"name": "HSE06, without phonons or spin–orbit coupling, but for the values that name the coupling", "program": "dft", "known_error": "In our tests on crystals of molecules or rare-gas atoms, HSE06's gap was 2 to 4.6 eV narrower than our G₀W₀'s and 3.8 narrower than one measured band gap, though 0.3 above one edge of absorption."}, "notes": ["Coordinates of k are in the reciprocal axes of the conventional cell."], "structure": {"cell": {"a": 8.248, "b": 4.957, "c": 17.814, "beta": 90.97}, "sites": [["C", "4e", 0.1017, 0.2102, 0.1756], ["C", "4e", 0.1826, 0.6308, 0.0627], ["C", "4e", 0.2041, 0.1534, 0.2953], ["C", "4e", 0.226, -0.0024, 0.5005], ["C", "4e", 0.2643, 0.6059, 0.1376], ["C", "4e", 0.3034, 0.1246, 0.7586], ["C", "4e", 0.3496, 0.2106, 0.5009], ["H", "4e", 0.0902, 0.7869, 0.0597], ["H", "4e", 0.1272, 0.2318, 0.3393], ["H", "4e", 0.166, 0.5505, 0.9477], ["H", "4e", 0.2782, -0.012, 0.3166], ["H", "4e", 0.3001, 0.5624, 0.2906], ["H", "4e", 0.4293, 0.1815, 0.7502], ["H", "4e", 0.4373, 0.0029, 0.9415], ["O", "4e", 0.0121, 0.1797, 0.1219], ["O", "4e", 0.0985, 0.0498, 0.236], ["O", "4e", 0.3511, 0.1479, 0.9387], ["O", "4e", 0.3647, 0.7268, 0.6573], ["O", "4e", 0.4415, 0.2488, 0.0552], ["N", "4e", 0.2192, 0.0935, 0.6866]], "relaxed_in": "r²SCAN+rVV10", "starting_structure": "a measured one from the Crystallography Open Database"}, "values": {"band_gap_eV": 4.78, "gap_type": "indirect", "valence_top_at": "zone-boundary point k = (0.5, 0, 0)", "conduction_bottom_at": "Γ", "least_direct_gap_eV": 4.89, "least_direct_gap_at": "Γ", "band_gap_with_spin_orbit_eV": 4.78}, "ground_state": {"method": "r²SCAN+rVV10", "program": "dft", "energy_above_hull_meV_per_atom": 228, "band_gap_eV": 3.64, "magnetic_order": "none"}, "notes_on_the_results": {"notes": ["Spin–orbit coupling doesn't change the gap in r²SCAN on this structure, and so is taken not to change HSE06's.", "The remaining notes are on the crystal's structure and ground state.", "Its volume ends 5% smaller than in the measured structure from which it began. The calculation leaves out thermal and zero-point expansion."]}, "run_times": {"this_property": ["HSE06 single point with band energies (80 atoms, 8 k-points, bands at 4 k-points): 32 s on 32 vCPUs (Intel Xeon).", "r²SCAN single point, 2 runs (80 atoms): 8 s (12 k-points) and 16 s (70 k-points) on 16 vCPUs.", "r²SCAN single point with band energies, 2 runs (80 atoms, 12 k-points): 22 s (bands at 27 k-points) and 25 s (bands at 47 k-points) on 16 vCPUs (Intel Xeon).", "r²SCAN+SOC single point with band energies (80 atoms, 12 k-points, with a search for the band edges over many further k-points): 32 s on 16 vCPUs (Intel Xeon).", "Together these used 45 vCPU-minutes.", "Of these, the runs added for a study of the band edges with spin–orbit coupling (methods run: r²SCAN, r²SCAN+SOC) used 27 vCPU-minutes.", "A calculation may also rest on runs that weren't added for it."]}}